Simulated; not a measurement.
{"formula": "Ag2Cr2GeS6", "space_group": "C2/m", "property": "surface energy and band edges", "of": {"face": "(0 1 0)", "terminations": ["AgCr, with 2 S at 0.09 Å beneath it as cut", "GeS2, with AgCr at 1.66 Å beneath it as cut"]}, "method": {"name": "r²SCAN on a slab, with HSE06 for the band edges that are marked so", "program": "dft", "known_error": "Magnets with a gap are untested, and on ten faces of other crystals ionisation energies were on average 0.8 eV too low in r²SCAN and 0.4 eV off in HSE06, and up to 1.7 and 1.1 too low."}, "notes": ["The slab was started in the crystal's magnetic order, and no other was tried at the face.", "The band edges are the crystal's own, and leave out the face's states in the gap, which either side may hold.", "The moments are sizes, for each element's outermost atoms, however deep those lie. Each is within a sphere whose radius is about 0.4 of its atom's shortest bond, so a change in that bond at the face changes the value by that alone.", "The cut breaks 4.6 Cr–S (2.38 Å) and 4.6 Ge–S (2.40 Å) bonds per nm², for the two new faces together.", "The slab's two sides differ, so its energy and stress are their means, and any pair of numbers is in the order of the terminations.", "The slab's atoms weren't shaken in DFT, so any distortion that orders the orbitals at the face may have been missed. In our tests with a U on six faces whose ions have a choice of orbitals, shaking lowered two surface energies, by 12 and 23%.", "The slab is bare and stoichiometric. A learned potential (PET-OMat) chose its cut and starting positions, from which r²SCAN relaxed it, with its middle held. A reconstruction may have been missed.", "The remaining notes are on the crystal's structure and ground state.", "r²SCAN can choose the wrong magnetic order, or give one to a crystal that really has none."], "caution": "The crystal's structure or ground state is in some doubt; see the notes after the results.", "structure": {"cell": {"a": 6.087, "b": 10.418, "c": 7.274, "beta": 98.67}, "sites": [["Ag", "4g", 0, 0.1601, 0], ["Cr", "4h", 0, 0.3409, 0.5], ["Ge", "2c", 0, 0, 0.5], ["S", "4i", 0.3583, 0, 0.6863], ["S", "8j", 0.1359, 0.1687, 0.3215]], "relaxed_in": "r²SCAN", "starting_structure": "a calculated one from the Alexandria database", "slab": {"atoms": 88, "thickness_A": 20.8, "surface_cell": {"a": 6.09, "b": 14.9, "gamma": 105.2}}}, "values": {"mean_surface_energy_J_per_m2": 0.62, "ionisation_energy_eV": [5.89, 6.61], "electron_affinity_eV": [4.42, 5.14], "ionisation_energy_hse06_eV": [6.27, 7.02], "electron_affinity_hse06_eV": [4.19, 4.94], "filled_surface_states_above_valence_top_eV": 0.32, "empty_surface_states_below_conduction_bottom_eV": 0.16, "mean_tensile_surface_stress_averaged_over_directions_N_per_m": 0.2, "outer_atoms_move_out_from_slab_middle_A": [{"Cr": -0.29, "Ag": -0.26}, {"Ge": -0.37, "S": 0.27}], "moment_within_spheres_of_topmost_atoms_μB": [{"Cr": 2.73}, {"Cr": 2.74}], "their_moment_within_spheres_in_the_crystal_μB": [{"Cr": 2.66}, {"Cr": 2.66}]}, "ground_state": {"method": "r²SCAN", "program": "dft", "energy_above_hull_meV_per_atom": 38, "magnetic_order": "antiferromagnetic"}, "notes_on_the_results": {"notes": ["Another cut of this face gives 0.58 J/m².", "The remaining notes are on the crystal's structure and ground state.", "Without a U, the gap in r²SCAN of a compound with moments on an open d shell can be several times too narrow."]}, "run_times": {"this_property": ["The learned potential PET-OMat, first guess at the structure, which DFT may not use (22 atoms): 14 s on 4 vCPUs (AMD EPYC).", "The learned potential PET-OMat, screening and relaxations of candidate slabs, 4 runs: from 85 s (at most 96 atoms, 1 face) to 6.0 min (at most 96 atoms, 12 faces) on 16 vCPUs (AMD EPYC), summing to 14 min.", "r²SCAN relaxation in a fixed cell, 8 runs (spin-polarised, cell with vacuum): from 67 s (44 atoms, 6 k-points, 8 steps) to 5.2 min (88 atoms, 8 k-points, 7 steps) on 16 vCPUs, summing to 20 min.", "r²SCAN single point, 17 runs (spin-polarised): from 8 s (22 atoms, 32 k-points) to 3.2 min (132 atoms, 6 k-points, cell with vacuum) on 16 vCPUs, summing to 18 min.", "r²SCAN single point with band energies, 4 runs (spin-polarised, cell with vacuum): from 2.1 min (66 atoms, 8 k-points, bands at 17 k-points) to 7.2 min (132 atoms, 6 k-points, bands at 14 k-points) on 16 vCPUs, summing to 17 min.", "r²SCAN single point with band energies (22 atoms, 18 k-points, bands at 1 k-point, spin-polarised): 19 s on 4 vCPUs (AMD EPYC).", "HSE06 single point with band energies (22 atoms, 18 k-points, bands at 3 k-points, spin-polarised): 51 s on 16 vCPUs (AMD EPYC).", "HSE06 single point, 4 runs (spin-polarised, cell with vacuum): from 2.6 min (44 atoms, 4 k-points) to 15 min (66 atoms, 6 k-points) on 16 vCPUs, summing to 28 min.", "Together these used 26 vCPU-hours.", "These runs were for 4 cuts of its faces together."]}}